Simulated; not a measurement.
{"formula": "AgCuFeF6", "space_group": "C2/c", "property": "band gap", "method": {"name": "HSE06, without phonons or spin–orbit coupling", "program": "dft", "known_error": "In our tests on 44 magnetic insulators of 3d metals, HSE06 missed the measured gap, mostly an edge of absorption, by 0.7 eV on average, and was usually too wide."}, "notes": ["Whether the gap is direct is judged in the zone of the magnetic cell, which is twice as large as the crystal's primitive cell and folds its bands.", "Excitations within a partly filled d shell can absorb light far below this gap.", "The remaining notes are on the crystal's structure and ground state.", "r²SCAN+U can choose the wrong magnetic order, or give one to a crystal that really has none."], "structure": {"cell": {"a": 5.482, "b": 8.914, "c": 10.154, "beta": 91.49}, "sites": [["Ag", "4a", 0, 0, 0], ["Cu", "4e", 0, 0.3313, 0.25], ["Fe", "4e", 0, 0.6687, 0.25], ["F", "8f", 0.1275, 0.4955, 0.3538], ["F", "8f", 0.1527, 0.192, 0.8663], ["F", "8f", 0.1896, 0.181, 0.3444]], "relaxed_in": "r²SCAN+U (U = 2.5 eV on Fe)", "starting_structure": "a calculated one from the Alexandria database"}, "values": {"band_gap_eV": 3.13, "gap_type": "direct", "least_direct_gap_eV": 3.13, "sizes_of_the_largest_moments_within_atomic_spheres_μB": {"Fe": 4.07, "Cu": 0.82, "F": 0.12}}, "ground_state": {"method": "r²SCAN+U", "program": "dft", "energy_above_hull_meV_per_atom": 41, "band_gap_eV": 1.05, "magnetic_order": "antiferromagnetic"}, "notes_on_the_results": {"notes": ["The remaining notes are on the crystal's structure and ground state.", "The crystal's relaxation began in space group P-31c with 18 atoms in the primitive cell, and didn't keep that symmetry."]}, "run_times": {"this_property": ["HSE06 single point with band energies (36 atoms, 16 k-points, bands at 8 k-points, spin-polarised): 2.0 min on 32 vCPUs (AMD EPYC)."]}}